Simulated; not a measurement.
{"formula": "Mg3BN3", "space_group": "P6_3/mmc", "property": "point defect", "of": {"defect": "B on N's site", "site": ["N", "4e", 0, 0, 0.0837]}, "method": {"name": "HSE06 supercell at one k-point, with the atoms held where r²SCAN left them after a search in PBEsol, and corrected for its size", "program": "VASP 6.6.1, with our DFT code for the band gap and the permittivities, and pydefect 0.10.1 for the correction", "known_error": "This sort of defect wasn't checked systematically, but donors' levels deeper than 0.1 eV were 0.3 eV from measured ones on average, and anion vacancies' 0.5 eV; it binds localised holes less deeply than our study in r²SCAN, by up to 2 eV in the widest gaps."}, "notes": ["Each charge's spin was chosen in PBEsol, at a k-point that splits degenerate levels, so a higher one may be the true one. Only the nearest neighbours are listed, so longer bonds may be left out.", "The remaining notes are on the crystal's structure and ground state.", "The gap in r²SCAN is typically 20 to 30% too narrow, by our tests."], "caution": "Some of these results are doubtful; see the notes after them.", "values": {"host_band_gap_eV": 2.53, "stable_charges": [0, -1, -2], "further_charges_may_be_stable": true, "transition_levels": [{"charges": "0/-1", "above_valence_band_eV": 1.56, "below_conduction_band_eV": 0.97}, {"charges": "-1/-2", "above_valence_band_eV": 2.42, "below_conduction_band_eV": 0.11}]}, "structure": {"cell": {"a": 3.535, "c": 16.006}, "sites": [["Mg", "2b", 0, 0, 0.25], ["Mg", "4f", "1/3", "2/3", 0.1227], ["B", "2a", 0, 0, 0], ["N", "2c", "1/3", "2/3", 0.25], ["N", "4e", 0, 0, 0.0837]], "relaxed_in": "r²SCAN", "starting_structure": "a measured one from the Crystallography Open Database"}, "ground_state": {"method": "r²SCAN", "program": "our DFT code", "energy_above_hull_meV_per_atom": 16, "magnetic_order": "none"}, "notes_on_the_results": {"notes": ["Charges from 0 to −2 were calculated, in a supercell of 126 atoms whose images lie 10.6 Å apart. There, at one mean-value k-point, away from Γ, VASP relaxed seven defect structures with PBEsol, and then, with r²SCAN, the best at each charge that the defect held. A relaxation stops, often at its first step in the second functional, once it is predicted to gain under 4 meV more in the first or 8 meV in the second, and that gain is counted. One that runs out of steps may have up to 50 meV left. The size correction (after Kumagai and Oba) uses a static permittivity of 6.3 to 13.6 by axis. Of two sites it is on the one that is lowest at a charge of −2, by 2.28 eV in PBEsol. Its other charges were started only there, and on another site its levels may differ.", "VASP then ran HSE06 on four of the defect's structures and on the perfect cell, with the atoms held. Those are the states that were stable in r²SCAN or might become so, and the hybrid hasn't tested any other charge. The valence-band top is the perfect cell's highest level, moved by r²SCAN's step from its k-point to the true top, and the gap of 2.5 eV is HSE06's by our DFT code.", "As the Fermi level rises through the gap, the defect's charge goes from 0 to −1, then −2. (0/−1) lies 1.56 eV above the valence-band top and 0.97 eV below the conduction-band bottom. (−1/−2) lies 2.42 eV above the valence-band top and 0.11 eV below the conduction-band bottom. No positive state was found to be stable in the gap.", "Counting from the valence-band top, the study from r²SCAN's energies, in the same gap, has (0/−1) unsettled at 1.58 eV; (−1/−2) at 2.50 eV. That study's energy at a charge of −1 isn't plain r²SCAN's, whose self-interaction tends to spread a carrier. The trapped hole's energy is taken from its orbital, as calculated in the same structure without that carrier.", "At a charge of −2, it has 1 B at 1.51 Å and 3 Mg at 2.18 Å, where N had 1 B at 1.34 Å and 3 Mg at 2.13 Å. At a charge of −1, with one unpaired electron and 50% of the atoms' spin on one B, it has 1 B at 1.53 Å and 3 Mg at 2.23 to 2.26 Å, where N had 1 B at 1.34 Å and 3 Mg at 2.13 Å. At a charge of 0, with two unpaired electrons and 53% of the atoms' spin on one B, it has 1 B at 1.57 Å and 3 Mg at 2.35 Å, where N had 1 B at 1.34 Å and 3 Mg at 2.13 Å.", "With self-interaction taken out, the study in r²SCAN traps a hole 2.50 eV from the valence-band top, at a charge of −1. Methods can differ by half an eV or more on such a carrier, even on one structure.", "No run was made at a positive charge, since the search stops where PBEsol shows no level of the defect's own for more holes, so such a state isn't ruled out. That near the conduction-band bottom, and at so high a charge, (−1/−2) may not lie in the gap at all, given the error of the correction for the cell's size.", "HSE06 often makes so wide a gap too narrow, by a few tenths of an eV or, in the widest, by over 2 eV, so levels may lie further from one edge or both than is given, and one just inside the true gap may be missed.", "The remaining notes are on the crystal's structure and ground state.", "Only estimates put some other structures of this formula higher, so one may still be lower. They rest partly on a stored DFT result in our DFT code's r²SCAN+rVV10, shifted by a fit to the scale of our DFT code's r²SCAN, and partly on a structure that a learned potential relaxed, and DFT didn't."]}, "run_times": {"this_property": ["Our DFT code, r²SCAN single point (14 atoms, 98 k-points): 6 s on 4 vCPUs (AMD EPYC).", "Our DFT code, HSE06 single point (14 atoms, 98 k-points): 17 s on 16 vCPUs (AMD EPYC).", "Our DFT code, r²SCAN single point with band energies (14 atoms, 128 k-points, bands at 4 k-points): 8 s on 4 vCPUs (AMD EPYC).", "Our DFT code, r²SCAN DFPT Γ-point phonons, permittivity and Born charges with their ground state (14 atoms, 128 k-points, further k-points of its own for the field's response): 18 s on 16 vCPUs (AMD EPYC).", "pydefect, finite-size charge corrections, 17 runs: 2 to 5 s each on 4 vCPUs (AMD EPYC), summing to 55 s.", "Its runs, timed or not, include those on the perfect crystal, and the semilocal search for the defect's structures."]}}